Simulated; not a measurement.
{"material": "amorphous Al₅₉B₂₅Ti₁₆ oxide", "family": "silicate glasses and oxynitrides", "design": {"base": "Al", "second": "Ti", "second_percent": 16, "third": "B", "third_percent": 25, "fourth": null, "fourth_percent": 0, "nitrogen": 0}, "nominal_atomic_percent": {"Al": 22.87, "B": 9.69, "O": 61.24, "Ti": 6.2}, "method": "One cell of this glass, which learned potentials quenched from the melt and DFT then relaxed. One cell's values scatter about the glass's. Springs kept the hot anions from pairing. So fast a quench leaves more disorder than a real glass has, and the composition may really crystallise or unmix. VASP then calculated the cells in r²SCAN+rVV10 at one k-point, without spin. A cell counts as relaxed if no force is over 0.15 eV/Å. A learned potential proposes how the ions follow a strain or a field, and directions in which it slides are pinned. That can leave one cell's modulus a fifth too high. The moduli are Voigt's averages, an upper bound. Neighbours are counted within 1.32 times the cation's usual distance to its three nearest anions, and their means are over the cations. The mean bond length averages each kind of bond's median. The formation energy is from the elements' crystals and molecules, whose runs had their own cutoff and k-meshes, with no correction. The electrons' responses are plain r²SCAN's. The spectrum is of independent electrons on a finer mesh, with the empty bands raised by HSE06's shift. Tauc's line is fitted where α is 30,000 to 200,000 per cm, and no gap is given where it ends well below the cells' lowest transitions. The index is at 633 nm, from ε∞ in a finite field, with that spectrum's dispersion.", "check_against_measurements": {"summary": "Against measurements on dense films and bulk glasses of oxides and oxynitrides, this method's mean error, and its root-mean-square error in a change, were: density 1% low and 5% (45 cases); Young's modulus 18% low and 21% (29 cases); index 1% high and 3% (34 cases); dielectric constant κ 3% low and 37% (76 cases); Tauc gap 13% low and 23% (31 cases, and 1 with no value). Over amorphous materials of all sorts, they were 1% high and 2% for 50 bond lengths, and 1% high and 13% for 53 coordination numbers. No formation energy or thermal conductivity was compared.", "properties": {"density": {"bar": "met", "least_change_taken_as_resolved": "12%"}, "Young's modulus": {"bar": "missed, with an error in a change of 21% (23% among films), against a bar of 11% and 64% for predicting no change", "least_change_taken_as_resolved": "26%"}, "refractive index": {"bar": "missed, with an error in a change of 4.1% among films, against a bar of 3.5% and 19% for predicting no change", "least_change_taken_as_resolved": "7%"}, "dielectric constant κ": {"bar": "missed, with an error in a change of 37% (45% among films), against a bar of 15% and 90% for predicting no change", "least_change_taken_as_resolved": "57%"}, "Tauc gap": {"bar": "missed, with an error in a change of 23%, against a bar of 9% and 39% for predicting no change", "least_change_taken_as_resolved": "26%"}, "mean bond length": {"bar": "missed, with an error in a change of 2.7% among films, against a bar of 2% and 22% for predicting no change", "least_change_taken_as_resolved": "4%"}, "mean coordination number": {"bar": "missed, with an error in a change of 13% (15% among films), against a bar of 10% and 69% for predicting no change", "least_change_taken_as_resolved": "17%"}}}, "atoms_in_the_cell": {"Al": 23, "B": 9, "O": 60, "Ti": 6}, "density_g_per_cm3": 2.951, "youngs_modulus_gpa": 122.844, "mean_coordination": 4.316, "mean_bond_length_angstrom": 1.758, "formation_energy_ev_per_atom": -3.067, "static_dielectric_constant": 8.524, "refractive_index": 1.742, "tauc_gap_ev": 4.143, "bulk_modulus_gpa": 96.514, "shear_modulus_gpa": 47.693, "electronic_dielectric_constant": 2.96, "hse06_gap_between_levels_at_gamma_ev": 4.034, "failures": [], "structure_from_the_learned_potential": {"cubic_cell_side_angstrom": 10.349, "positions_angstrom": {"Al": [[9.47, 7.043, 6.603], [5.44, 2.979, 5.31], [3.498, 4.871, 6.735], [5.023, 2.562, 8.361], [2.128, 8.906, 9.449], [6.001, 8.643, 4.733], [6.455, 1.912, 2.371], [9.468, 8.973, 8.902], [3.008, 8.387, 1.896], [4.005, 6.392, 3.741], [8.264, 9.577, 2.522], [10.083, 5.125, 2.535], [2.021, 0.821, 1.129], [6.292, 6.114, 6.016], [6.36, 4.923, 3.086], [6.44, 4.486, 0.308], [2.419, 4.162, 9.438], [9.344, 1.978, 1.215], [1.229, 9.645, 6.692], [9.554, 4.473, 0.037], [0.276, 4.548, 7.599], [4.863, 9.607, 9.025], [4.221, 6.731, 8.477]], "B": [[7.006, 1.325, 6.671], [2.89, 1.191, 8.638], [8.721, 5.963, 4.296], [7.919, 5.474, 8.425], [9.402, 7.414, 1.057], [7.064, 8.56, 7.521], [5.68, 9.802, 1.299], [3.228, 8.812, 4.685], [5.171, 6.64, 0.962]], "O": [[8.216, 0.722, 6.514], [2.09, 0.889, 7.474], [9.837, 6.047, 1.063], [0.666, 4.406, 9.342], [3.604, 8.416, 8.547], [8.124, 5.342, 3.265], [4.448, 9.518, 4.385], [4.386, 0.852, 8.429], [5.332, 0.635, 1.974], [0.367, 1.016, 1.09], [6.695, 3.558, 1.858], [9.777, 3.652, 1.656], [1.541, 4.916, 2.932], [10.096, 5.991, 4.1], [6.801, 9.154, 1.568], [0.574, 3.28, 4.733], [7.472, 9.39, 4.211], [8.866, 2.721, 9.954], [6.205, 5.878, 1.471], [4.457, 4.804, 3.006], [6.847, 2.025, 7.883], [6.086, 1.405, 5.726], [7.905, 5.051, 9.763], [5.092, 6.623, 9.971], [3.025, 5.432, 8.404], [8.006, 1.148, 2.044], [2.852, 1.665, 4.78], [6.469, 9.252, 8.492], [2.568, 9.026, 5.786], [10.159, 8.554, 5.869], [3.001, 2.586, 8.979], [4.741, 9.386, 0.401], [3.065, 5.414, 5.036], [9.144, 8.045, 2.206], [2.9, 2.149, 2.032], [5.611, 6.923, 4.34], [9.941, 2.902, 7.325], [8.412, 8.214, 7.644], [0.365, 0.628, 5.816], [4.56, 3.406, 6.792], [6.24, 4.507, 4.931], [0.555, 5.927, 6.424], [2.79, 10.091, 2.347], [4.661, 6.259, 6.824], [8.177, 6.437, 5.444], [9.672, 10.263, 3.516], [9.241, 7.953, 10.197], [1.878, 3.904, 6.728], [6.396, 8.14, 6.394], [2.452, 0.32, 9.788], [2.883, 7.837, 3.721], [4.293, 7.155, 1.899], [2.963, 4.618, 0.655], [9.289, 0.322, 8.96], [9.194, 5.701, 7.942], [5.437, 3.554, 9.683], [5.204, 2.312, 3.657], [1.921, 8.162, 0.61], [6.858, 5.605, 7.665], [0.811, 8.828, 8.27]], "Ti": [[8.795, 1.855, 8.311], [1.241, 4.963, 4.952], [3.812, 1.002, 3.421], [2.985, 4.002, 2.24], [1.391, 2.128, 5.953], [9.174, 9.971, 5.115]]}}, "structure_relaxed_by_dft": {"cubic_cell_side_angstrom": 10.341, "positions_angstrom": {"Al": [[9.474, 7.023, 6.604], [5.447, 3.012, 5.287], [3.496, 4.853, 6.735], [5.019, 2.558, 8.349], [2.126, 8.901, 9.443], [5.999, 8.639, 4.706], [6.433, 1.925, 2.418], [9.455, 8.961, 8.894], [2.902, 8.339, 1.957], [3.994, 6.388, 3.745], [8.271, 9.57, 2.515], [10.112, 5.116, 2.533], [2.012, 0.806, 1.125], [6.297, 6.123, 6.01], [6.352, 4.969, 3.082], [6.441, 4.473, 0.328], [2.422, 4.161, 9.45], [9.326, 1.981, 1.233], [1.21, 9.631, 6.694], [9.548, 4.475, 0.041], [0.275, 4.521, 7.601], [4.87, 9.626, 8.976], [4.199, 6.745, 8.453]], "B": [[7.031, 1.326, 6.632], [2.878, 1.202, 8.622], [8.717, 5.964, 4.29], [7.912, 5.477, 8.43], [9.409, 7.402, 1.042], [7.071, 8.562, 7.483], [5.71, 9.799, 1.298], [3.216, 8.79, 4.721], [5.139, 6.667, 0.953]], "O": [[8.211, 0.662, 6.535], [2.053, 0.903, 7.47], [9.861, 6.038, 1.059], [0.67, 4.382, 9.346], [3.597, 8.431, 8.531], [8.11, 5.38, 3.241], [4.429, 9.498, 4.4], [4.365, 0.861, 8.366], [5.358, 0.58, 2.099], [0.356, 1.018, 1.106], [6.682, 3.566, 1.885], [9.763, 3.65, 1.665], [1.57, 4.899, 2.933], [10.1, 5.96, 4.104], [6.834, 9.137, 1.536], [0.57, 3.272, 4.727], [7.477, 9.373, 4.189], [8.841, 2.723, 9.962], [6.172, 5.888, 1.452], [4.464, 4.834, 2.993], [6.83, 2.01, 7.854], [6.18, 1.466, 5.623], [7.897, 5.053, 9.773], [5.048, 6.667, 9.954], [3.024, 5.423, 8.401], [7.987, 1.161, 2.067], [2.823, 1.63, 4.792], [6.468, 9.277, 8.43], [2.57, 9.009, 5.828], [10.172, 8.522, 5.85], [3.004, 2.597, 8.97], [4.792, 9.492, 0.353], [3.078, 5.371, 5.03], [9.169, 8.051, 2.188], [2.907, 2.117, 2.016], [5.607, 6.925, 4.317], [9.904, 2.89, 7.329], [8.416, 8.206, 7.621], [0.348, 0.613, 5.811], [4.569, 3.396, 6.778], [6.247, 4.536, 4.923], [0.563, 5.904, 6.431], [2.768, 10.057, 2.348], [4.652, 6.255, 6.807], [8.179, 6.43, 5.447], [9.689, 10.246, 3.509], [9.214, 7.91, 10.161], [1.878, 3.884, 6.727], [6.402, 8.124, 6.36], [2.446, 0.322, 9.778], [2.842, 7.807, 3.762], [4.262, 7.194, 1.901], [2.978, 4.599, 0.676], [9.281, 0.318, 8.988], [9.191, 5.688, 7.941], [5.45, 3.534, 9.683], [5.114, 2.375, 3.641], [1.89, 8.146, 0.605], [6.851, 5.616, 7.666], [0.804, 8.82, 8.268]], "Ti": [[8.773, 1.847, 8.33], [1.247, 4.94, 4.951], [3.797, 0.978, 3.419], [3.017, 3.967, 2.259], [1.392, 2.1, 5.954], [9.175, 9.939, 5.101]]}}, "run_times": ["melt and quench on the learned potential PET-MAD-S 1.6 (with VASP's single points, to correct its pressure), 6 runs (98 to 101 atoms): 4,385 to 7,080 s each on 4 vCPUs (AMD EPYC).", "r²SCAN+rVV10 relaxation in VASP, 6 runs (98 to 101 atoms): 279 to 1,692 s each on 16 vCPUs (AMD EPYC, Intel Xeon).", "r²SCAN response to a field in VASP, 4 runs (98 atoms): 809 to 1,149 s each on 16 vCPUs (AMD EPYC, Intel Xeon).", "r²SCAN+rVV10 force constants in VASP, 4 runs (98 atoms): 535 to 998 s each on 16 vCPUs (AMD EPYC, Intel Xeon).", "r²SCAN+rVV10 elastic constants in VASP, 6 runs (98 to 101 atoms): 715 to 1,029 s each on 16 vCPUs (AMD EPYC, Intel Xeon).", "HSE06 levels in VASP, 4 runs (98 atoms): 109 to 138 s each on 16 vCPUs (AMD EPYC).", "r²SCAN optical spectrum in VASP, 4 runs (98 atoms): 400 to 608 s each on 16 vCPUs (AMD EPYC, Intel Xeon)."]}